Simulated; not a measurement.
{"material": "amorphous Sc₀.₉La₀.₁O₁.₅ on GaN", "family": "amorphous insulators on GaN and silicon carbide", "design": {"channel": "GaN", "host": "Sc", "guest": "La", "share": 0.1, "nitrogen": 0}, "what": "one periodic stack of amorphous Sc₀.₉La₀.₁O₁.₅ and GaN(0001), with two interfaces", "formula": "Ga120La4Sc40H18N120O75", "method": "Quenched from the melt with the learned potential PET-MAD, and partly relaxed in r²SCAN with the channel's inner planes held. The barriers use this stack's line-up, HSE06 edges for the channel, and dielectric-dependent PBE0 edges for the vibrating glass. The channel is two mirrored halves, whose backs are capped with hydrogen and face each other across a gap.", "check_against_measurements": {"summary": "Barriers for holes were compared with 18 photoemission values from three groups, mostly of simple oxides on GaN. A change of insulator within one group's values was 0.63 eV off, against 1.03 eV for predicting no change, but among the metal oxides alone it was hardly better than predicting no change. Barriers for electrons failed the same check (1.6 eV off, no better than no change), and oxynitrides, the interface's own dipole and the other properties are unchecked.", "properties": {"barrier for holes": {"bar": "missed, with an error in a change of 0.63 eV, where 0.5 was allowed and predicting no change gives 1.03", "least_change_taken_as_resolved": "0.65 eV"}}, "failed": {"barrier for electrons": "an error in a change of 1.63 eV, against a bar of 0.50 and 1.60 for predicting no change"}}, "known_limit": "Against 12 measured cases on GaN and SiC, ten of this method's conduction edges were within about 0.8 eV, as often high as low. MgO's was about 3 eV too low, and that of an oxide of Al and Ti 1.5 eV too high. So a change in the barrier for electrons between insulators was no better than predicting none.", "caveats": ["By our own rule, a cell is partly crystallised if its cations' strongest Bragg peak is over half a perfect crystal's. Glassy ones have 0.15 to 0.4 of it, and some lie between.", "The hybrid's gaps of these glasses can miss those of real films by about 2 eV either way. Silica's is 9.9 eV against a measured 8.9 (Afanas'ev and Stesmans, 2000), and MgO's barriers on GaN are 2.3 eV for holes and 0.1 for electrons, against a measured 1.2 and 2.8 (Supardan and colleagues, 2019)."], "quench_ps": 13.8, "partly_crystallised": false, "strongest_bragg_peak_of_the_cations": 0.483, "barriers_ev": {"electrons": 1.821, "holes": 0.905}, "r2scan_gap_at_one_k_point_ev": 2.361, "largest_force_left_ev_angstrom": 0.053, "structure_from_learned_potential": {"lattice_angstrom": [[9.567, 5.524, 0.0], [-9.567, 5.524, 0.0], [0.0, 0.0, 46.788]], "sites_fractional": [["Ga", 0.9974, 0.4982, 0.5987], ["Ga", 0.1693, 0.8417, 0.5957], ["Ga", 0.0048, 0.0039, 0.5995], ["Ga", 0.1706, 0.335, 0.6008], ["Ga", 0.3366, 0.6693, 0.5974], ["Ga", 0.3363, 0.1695, 0.6006], ["Ga", 0.501, 0.502, 0.5991], ["Ga", 0.6682, 0.838, 0.5992], ["Ga", 0.5039, 0.0027, 0.6015], ["Ga", 0.6704, 0.3359, 0.5998], ["Ga", 0.8353, 0.6697, 0.5979], ["Ga", 0.8364, 0.1694, 0.6014], ["N", 0.1663, 0.668, 0.5859], ["N", 0.3413, 0.0068, 0.5856], ["N", 0.1707, 0.1689, 0.586], ["N", 0.3341, 0.5007, 0.5857], ["N", 0.5025, 0.8381, 0.5857], ["N", 0.5028, 0.3357, 0.5864], ["N", 0.6661, 0.6699, 0.5856], ["N", 0.8366, 0.004, 0.5866], ["N", 0.6709, 0.1691, 0.5867], ["N", 0.8339, 0.5018, 0.5853], ["N", 0.9996, 0.8369, 0.5846], ["N", 0.0029, 0.3335, 0.5866], ["Ga", 0.1663, 0.6663, 0.5438], ["Ga", 0.3359, 0.0022, 0.544], ["Ga", 0.1675, 0.167, 0.5444], ["Ga", 0.3332, 0.4993, 0.544], ["Ga", 0.5008, 0.8348, 0.544], ["Ga", 0.5002, 0.3333, 0.5445], ["Ga", 0.6662, 0.6671, 0.544], ["Ga", 0.8339, 0.001, 0.5446], ["Ga", 0.6674, 0.1668, 0.5448], ["Ga", 0.8331, 0.4999, 0.5438], ["Ga", 0.9994, 0.8341, 0.5434], ["Ga", 0.0004, 0.3327, 0.5446], ["N", 0.0, 0.5, 0.5305], ["N", 0.1667, 0.8333, 0.5305], ["N", 0.0, 0.0, 0.5305], ["N", 0.1667, 0.3333, 0.5305], ["N", 0.3333, 0.6667, 0.5305], ["N", 0.3333, 0.1667, 0.5305], ["N", 0.5, 0.5, 0.5305], ["N", 0.6667, 0.8333, 0.5305], ["N", 0.5, 0.0, 0.5305], ["N", 0.6667, 0.3333, 0.5305], ["N", 0.8333, 0.6667, 0.5305], ["N", 0.8333, 0.1667, 0.5305], ["Ga", 0.0, 0.5, 0.4887], ["Ga", 0.1667, 0.8333, 0.4887], ["Ga", 0.0, 0.0, 0.4887], ["Ga", 0.1667, 0.3333, 0.4887], ["Ga", 0.3333, 0.6667, 0.4887], ["Ga", 0.3333, 0.1667, 0.4887], ["Ga", 0.5, 0.5, 0.4887], ["Ga", 0.6667, 0.8333, 0.4887], ["Ga", 0.5, 0.0, 0.4887], ["Ga", 0.6667, 0.3333, 0.4887], ["Ga", 0.8333, 0.6667, 0.4887], ["Ga", 0.8333, 0.1667, 0.4887], ["N", 0.1667, 0.6667, 0.475], ["N", 0.3333, 1.0, 0.475], ["N", 0.1667, 0.1667, 0.475], ["N", 0.3333, 0.5, 0.475], ["N", 0.5, 0.8333, 0.475], ["N", 0.5, 0.3333, 0.475], ["N", 0.6667, 0.6667, 0.475], ["N", 0.8333, 1.0, 0.475], ["N", 0.6667, 0.1667, 0.475], ["N", 0.8333, 0.5, 0.475], ["N", 0.0, 0.8333, 0.475], ["N", 1.0, 0.3333, 0.475], ["Ga", 0.1667, 0.6667, 0.4332], ["Ga", 0.3333, 1.0, 0.4332], ["Ga", 0.1667, 0.1667, 0.4332], ["Ga", 0.3333, 0.5, 0.4332], ["Ga", 0.5, 0.8333, 0.4332], ["Ga", 0.5, 0.3333, 0.4332], ["Ga", 0.6667, 0.6667, 0.4332], ["Ga", 0.8333, 1.0, 0.4332], ["Ga", 0.6667, 0.1667, 0.4332], ["Ga", 0.8333, 0.5, 0.4332], ["Ga", 0.0, 0.8333, 0.4332], ["Ga", 1.0, 0.3333, 0.4332], ["N", 0.0, 0.5, 0.4195], ["N", 0.1667, 0.8333, 0.4195], ["N", 0.0, 0.0, 0.4195], ["N", 0.1667, 0.3333, 0.4195], ["N", 0.3333, 0.6667, 0.4195], ["N", 0.3333, 0.1667, 0.4195], ["N", 0.5, 0.5, 0.4195], ["N", 0.6667, 0.8333, 0.4195], ["N", 0.5, 0.0, 0.4195], ["N", 0.6667, 0.3333, 0.4195], ["N", 0.8333, 0.6667, 0.4195], ["N", 0.8333, 0.1667, 0.4195], ["Ga", 0.0, 0.5, 0.3776], ["Ga", 0.1667, 0.8333, 0.3776], ["Ga", 0.0, 0.0, 0.3776], ["Ga", 0.1667, 0.3333, 0.3776], ["Ga", 0.3333, 0.6667, 0.3776], ["Ga", 0.3333, 0.1667, 0.3776], ["Ga", 0.5, 0.5, 0.3776], ["Ga", 0.6667, 0.8333, 0.3776], ["Ga", 0.5, 0.0, 0.3776], ["Ga", 0.6667, 0.3333, 0.3776], ["Ga", 0.8333, 0.6667, 0.3776], ["Ga", 0.8333, 0.1667, 0.3776], ["N", 0.1667, 0.6667, 0.364], ["N", 0.3333, 1.0, 0.364], ["N", 0.1667, 0.1667, 0.364], ["N", 0.3333, 0.5, 0.364], ["N", 0.5, 0.8333, 0.364], ["N", 0.5, 0.3333, 0.364], ["N", 0.6667, 0.6667, 0.364], ["N", 0.8333, 1.0, 0.364], ["N", 0.6667, 0.1667, 0.364], ["N", 0.8333, 0.5, 0.364], ["N", 0.0, 0.8333, 0.364], ["N", 1.0, 0.3333, 0.364], ["H", 0.3333, 1.0, 0.3422], ["H", 0.1667, 0.1667, 0.3422], ["H", 0.3333, 0.5, 0.3422], ["H", 0.5, 0.8333, 0.3422], ["H", 0.6667, 0.6667, 0.3422], ["H", 0.6667, 0.1667, 0.3422], ["H", 0.8333, 0.5, 0.3422], ["H", 0.0, 0.8333, 0.3422], ["H", 1.0, 0.3333, 0.3422], ["Ga", 0.0017, 0.4957, 0.9989], ["Ga", 0.1646, 0.8264, 0.9995], ["Ga", 0.0028, 0.9977, 0.999], ["Ga", 0.1674, 0.3284, 0.9995], ["Ga", 0.3286, 0.6616, 0.0002], ["Ga", 0.3348, 0.1655, 0.9997], ["Ga", 0.4994, 0.4988, 0.9986], ["Ga", 0.6691, 0.8326, 0.0013], ["Ga", 0.5034, 0.9954, 0.0001], ["Ga", 0.6632, 0.3256, 0.9974], ["Ga", 0.8304, 0.6615, 0.0077], ["Ga", 0.8341, 0.1629, 0.0002], ["N", 0.163, 0.6629, 0.0143], ["N", 0.3329, 0.9955, 0.0125], ["N", 0.1675, 0.1615, 0.0138], ["N", 0.3329, 0.4966, 0.0133], ["N", 0.4992, 0.8281, 0.014], ["N", 0.5012, 0.3319, 0.0131], ["N", 0.665, 0.6636, 0.0146], ["N", 0.8379, 0.9985, 0.0141], ["N", 0.6673, 0.1641, 0.0136], ["N", 0.8312, 0.4934, 0.0125], ["N", 0.9994, 0.8296, 0.0136], ["N", 0.0005, 0.3304, 0.0137], ["Ga", 0.1662, 0.6661, 0.0555], ["Ga", 0.3337, 0.9998, 0.0549], ["Ga", 0.167, 0.1664, 0.0553], ["Ga", 0.3331, 0.4994, 0.0551], ["Ga", 0.4994, 0.8327, 0.0555], ["Ga", 0.5004, 0.3333, 0.0548], ["Ga", 0.6644, 0.6661, 0.0566], ["Ga", 0.8346, 0.0005, 0.0556], ["Ga", 0.6669, 0.1665, 0.0552], ["Ga", 0.8331, 0.4965, 0.0557], ["Ga", 0.002, 0.8352, 0.0561], ["Ga", 0.0004, 0.3329, 0.0552], ["N", 0.0, 0.5, 0.0692], ["N", 0.1667, 0.8333, 0.0692], ["N", 0.0, 0.0, 0.0692], ["N", 0.1667, 0.3333, 0.0692], ["N", 0.3333, 0.6667, 0.0692], ["N", 0.3333, 0.1667, 0.0692], ["N", 0.5, 0.5, 0.0692], ["N", 0.6667, 0.8333, 0.0692], ["N", 0.5, 0.0, 0.0692], ["N", 0.6667, 0.3333, 0.0692], ["N", 0.8333, 0.6667, 0.0692], ["N", 0.8333, 0.1667, 0.0692], ["Ga", 0.0, 0.5, 0.111], ["Ga", 0.1667, 0.8333, 0.111], ["Ga", 0.0, 0.0, 0.111], ["Ga", 0.1667, 0.3333, 0.111], ["Ga", 0.3333, 0.6667, 0.111], ["Ga", 0.3333, 0.1667, 0.111], ["Ga", 0.5, 0.5, 0.111], ["Ga", 0.6667, 0.8333, 0.111], ["Ga", 0.5, 0.0, 0.111], ["Ga", 0.6667, 0.3333, 0.111], ["Ga", 0.8333, 0.6667, 0.111], ["Ga", 0.8333, 0.1667, 0.111], ["N", 0.1667, 0.6667, 0.1247], ["N", 0.3333, 1.0, 0.1247], ["N", 0.1667, 0.1667, 0.1247], ["N", 0.3333, 0.5, 0.1247], ["N", 0.5, 0.8333, 0.1247], ["N", 0.5, 0.3333, 0.1247], ["N", 0.6667, 0.6667, 0.1247], ["N", 0.8333, 1.0, 0.1247], ["N", 0.6667, 0.1667, 0.1247], ["N", 0.8333, 0.5, 0.1247], ["N", 0.0, 0.8333, 0.1247], ["N", 1.0, 0.3333, 0.1247], ["Ga", 0.1667, 0.6667, 0.1665], ["Ga", 0.3333, 1.0, 0.1665], ["Ga", 0.1667, 0.1667, 0.1665], ["Ga", 0.3333, 0.5, 0.1665], ["Ga", 0.5, 0.8333, 0.1665], ["Ga", 0.5, 0.3333, 0.1665], ["Ga", 0.6667, 0.6667, 0.1665], ["Ga", 0.8333, 1.0, 0.1665], ["Ga", 0.6667, 0.1667, 0.1665], ["Ga", 0.8333, 0.5, 0.1665], ["Ga", 0.0, 0.8333, 0.1665], ["Ga", 1.0, 0.3333, 0.1665], ["N", 0.0, 0.5, 0.1802], ["N", 0.1667, 0.8333, 0.1802], ["N", 0.0, 0.0, 0.1802], ["N", 0.1667, 0.3333, 0.1802], ["N", 0.3333, 0.6667, 0.1802], ["N", 0.3333, 0.1667, 0.1802], ["N", 0.5, 0.5, 0.1802], ["N", 0.6667, 0.8333, 0.1802], ["N", 0.5, 0.0, 0.1802], ["N", 0.6667, 0.3333, 0.1802], ["N", 0.8333, 0.6667, 0.1802], ["N", 0.8333, 0.1667, 0.1802], ["Ga", 0.0, 0.5, 0.222], ["Ga", 0.1667, 0.8333, 0.222], ["Ga", 0.0, 0.0, 0.222], ["Ga", 0.1667, 0.3333, 0.222], ["Ga", 0.3333, 0.6667, 0.222], ["Ga", 0.3333, 0.1667, 0.222], ["Ga", 0.5, 0.5, 0.222], ["Ga", 0.6667, 0.8333, 0.222], ["Ga", 0.5, 0.0, 0.222], ["Ga", 0.6667, 0.3333, 0.222], ["Ga", 0.8333, 0.6667, 0.222], ["Ga", 0.8333, 0.1667, 0.222], ["N", 0.1667, 0.6667, 0.2357], ["N", 0.3333, 1.0, 0.2357], ["N", 0.1667, 0.1667, 0.2357], ["N", 0.3333, 0.5, 0.2357], ["N", 0.5, 0.8333, 0.2357], ["N", 0.5, 0.3333, 0.2357], ["N", 0.6667, 0.6667, 0.2357], ["N", 0.8333, 1.0, 0.2357], ["N", 0.6667, 0.1667, 0.2357], ["N", 0.8333, 0.5, 0.2357], ["N", 0.0, 0.8333, 0.2357], ["N", 1.0, 0.3333, 0.2357], ["H", 0.3333, 1.0, 0.2575], ["H", 0.1667, 0.1667, 0.2575], ["H", 0.3333, 0.5, 0.2575], ["H", 0.5, 0.8333, 0.2575], ["H", 0.6667, 0.6667, 0.2575], ["H", 0.6667, 0.1667, 0.2575], ["H", 0.8333, 0.5, 0.2575], ["H", 0.0, 0.8333, 0.2575], ["H", 1.0, 0.3333, 0.2575], ["O", 0.8206, 0.6731, 0.6368], ["O", 0.8243, 0.4987, 0.689], ["O", 0.1558, 0.8222, 0.9595], ["O", 0.3992, 0.3941, 0.8535], ["O", 0.4899, 0.2671, 0.7445], ["O", 0.3409, 0.1261, 0.8555], ["O", 0.1149, 0.249, 0.8585], ["O", 0.8311, 0.1537, 0.9608], ["O", 0.8805, 0.2817, 0.8575], ["Sc", 0.9176, 0.9804, 0.8183], ["Sc", 0.8386, 0.9831, 0.9385], ["O", 0.0092, 0.0039, 0.6394], ["Sc", 0.362, 0.7045, 0.8548], ["O", 0.7953, 0.8162, 0.7933], ["O", 0.8321, 0.9543, 0.8561], ["La", 0.8492, 0.4599, 0.8862], ["O", 0.3458, 0.0443, 0.6919], ["Sc", 0.4923, 0.3075, 0.8749], ["Sc", 0.6771, 0.5137, 0.6611], ["O", 0.9966, 0.5019, 0.6385], ["O", 0.3363, 0.6763, 0.6371], ["O", 0.6619, 0.6734, 0.6812], ["La", 0.3469, 0.8591, 0.7184], ["Sc", 0.175, 0.4481, 0.719], ["Sc", 0.1314, 0.2466, 0.7701], ["O", 0.52, 0.5123, 0.9602], ["O", 0.1782, 0.1623, 0.6874], ["O", 0.2818, 0.3371, 0.7367], ["O", 0.4513, 0.6475, 0.887], ["Sc", 0.5185, 0.3665, 0.9374], ["O", 0.8379, 0.2815, 0.9122], ["Sc", 0.7859, 0.669, 0.7599], ["O", 0.0928, 0.7308, 0.7896], ["Sc", 0.834, 0.8357, 0.6598], ["Sc", 0.4556, 0.4154, 0.7636], ["O", 0.0795, 0.3882, 0.7581], ["O", 0.0874, 0.066, 0.7489], ["O", 0.6997, 0.9964, 0.9103], ["Sc", 0.5106, 0.1722, 0.6638], ["O", 0.1508, 0.4822, 0.9106], ["O", 0.8518, 0.0053, 0.6863], ["O", 0.7506, 0.8123, 0.7366], ["Sc", 0.8574, 0.3487, 0.6669], ["O", 0.1808, 0.3194, 0.6399], ["O", 0.6841, 0.8393, 0.9627], ["Sc", 0.2665, 0.4213, 0.8823], ["O", 0.1852, 0.9906, 0.9118], ["O", 0.6492, 0.3069, 0.9581], ["O", 0.0199, 0.3421, 0.6897], ["Sc", 0.589, 0.6926, 0.7979], ["O", 0.4954, 0.5022, 0.6392], ["La", 0.6963, 0.724, 0.8735], ["O", 0.1421, 0.6204, 0.7311], ["O", 0.3598, 0.526, 0.6909], ["Sc", 0.0299, 0.3492, 0.8309], ["O", 0.0092, 0.9831, 0.9591], ["Sc", 0.1823, 0.1701, 0.9338], ["Sc", 0.9885, 0.6619, 0.7111], ["Sc", 0.2521, 0.2207, 0.8344], ["O", 0.8475, 0.1773, 0.6421], ["O", 0.1665, 0.756, 0.6866], ["O", 0.9775, 0.79, 0.7419], ["O", 0.0915, 0.9589, 0.8151], ["Sc", 0.2993, 0.1543, 0.7251], ["O", 0.5326, 0.7437, 0.8325], ["Sc", 0.6663, 0.1515, 0.9338], ["O", 0.2097, 0.5205, 0.8465], ["O", 0.0038, 0.1784, 0.805], ["O", 0.3126, 0.6674, 0.9616], ["O", 0.8817, 0.6489, 0.8438], ["Sc", 0.4879, 0.6751, 0.6612], ["O", 0.3389, 0.1654, 0.9596], ["Sc", 0.1716, 0.9834, 0.665], ["O", 0.9308, 0.4481, 0.8074], ["Sc", 0.0813, 0.7756, 0.83], ["O", 0.984, 0.8474, 0.688], ["O", 0.627, 0.536, 0.7333], ["O", 0.0027, 0.1535, 0.9149], ["Sc", 0.8739, 0.1317, 0.8817], ["O", 0.477, 0.625, 0.7612], ["Sc", 0.0102, 0.8308, 0.9283], ["O", 0.3031, 0.2982, 0.7935], ["La", 0.4954, 0.7665, 0.9322], ["O", 0.6623, 0.363, 0.8495], ["Sc", 0.3403, 0.3443, 0.6662], ["O", 0.508, 0.9921, 0.9602], ["O", 0.1713, 0.851, 0.6347], ["Sc", 0.318, 0.9765, 0.882], ["O", 0.284, 0.9827, 0.7479], ["Sc", 0.6614, 0.3834, 0.7216], ["O", 0.6792, 0.3435, 0.6397], ["O", 0.3283, 0.8344, 0.9129], ["Sc", 0.5694, 0.6776, 0.7202], ["Sc", 0.02, 0.5321, 0.7692], ["O", 0.0113, 0.4905, 0.9599], ["O", 0.6659, 0.8479, 0.6393], ["Sc", 0.0183, 0.1795, 0.6655], ["Sc", 0.1661, 0.681, 0.6494], ["O", 0.3414, 0.3141, 0.9095], ["O", 0.5271, 0.8278, 0.6932], ["O", 0.5196, 0.3461, 0.6855], ["O", 0.8503, 0.514, 0.7474], ["Sc", 0.0101, 0.3284, 0.938], ["O", 0.0063, 0.6671, 0.9107], ["O", 0.6399, 0.4604, 0.9021], ["O", 0.677, 0.1838, 0.6875], ["O", 0.342, 0.1689, 0.6406], ["O", 0.4858, 0.1305, 0.9085], ["Sc", 0.3407, 0.9892, 0.9418], ["Sc", 0.7671, 0.4783, 0.8186], ["Sc", 0.6729, 0.0091, 0.6686], ["O", 0.8348, 0.8225, 0.9123], ["O", 0.5283, 0.0211, 0.641], ["O", 0.154, 0.2996, 0.9609], ["Sc", 0.12, 0.9137, 0.7716], ["Sc", 0.1552, 0.6463, 0.9332], ["O", 0.2571, 0.82, 0.8517], ["Sc", 0.9344, 0.9395, 0.7204], ["O", 0.6424, 0.5329, 0.7925]]}, "structure_after_r2scan": {"lattice_angstrom": [[9.567, 5.524, 0.0], [-9.567, 5.524, 0.0], [0.0, 0.0, 46.788]], "sites_fractional": [["Ga", 0.9959, 0.4987, 0.5988], ["Ga", 0.1683, 0.8432, 0.596], ["Ga", 0.0035, 0.0049, 0.5998], ["Ga", 0.1697, 0.3358, 0.6009], ["Ga", 0.3356, 0.6705, 0.5976], ["Ga", 0.3354, 0.1705, 0.6008], ["Ga", 0.4999, 0.5033, 0.5994], ["Ga", 0.6671, 0.839, 0.5995], ["Ga", 0.5031, 0.0042, 0.6017], ["Ga", 0.6691, 0.337, 0.6001], ["Ga", 0.834, 0.6706, 0.5983], ["Ga", 0.8354, 0.1707, 0.6016], ["N", 0.1653, 0.6693, 0.586], ["N", 0.3405, 0.0078, 0.5857], ["N", 0.1699, 0.1699, 0.5861], ["N", 0.3332, 0.5019, 0.5858], ["N", 0.5016, 0.8392, 0.5858], ["N", 0.5018, 0.337, 0.5866], ["N", 0.6651, 0.6709, 0.5857], ["N", 0.8357, 0.0052, 0.5867], ["N", 0.6703, 0.1706, 0.5868], ["N", 0.8328, 0.5029, 0.5854], ["N", 0.9986, 0.8379, 0.5847], ["N", 0.0021, 0.3345, 0.5867], ["Ga", 0.1661, 0.6664, 0.544], ["Ga", 0.3359, 0.0024, 0.5442], ["Ga", 0.1674, 0.1671, 0.5445], ["Ga", 0.333, 0.4994, 0.5442], ["Ga", 0.5008, 0.8351, 0.5442], ["Ga", 0.5002, 0.3335, 0.5446], ["Ga", 0.666, 0.6672, 0.5442], ["Ga", 0.8339, 0.0011, 0.5447], ["Ga", 0.6674, 0.167, 0.5449], ["Ga", 0.8328, 0.5, 0.544], ["Ga", 0.9991, 0.8341, 0.5435], ["Ga", 0.0002, 0.3327, 0.5447], ["N", 0.0, 0.5, 0.5305], ["N", 0.1667, 0.8333, 0.5305], ["N", 0.0, 0.0, 0.5305], ["N", 0.1667, 0.3333, 0.5305], ["N", 0.3333, 0.6667, 0.5305], ["N", 0.3333, 0.1667, 0.5305], ["N", 0.5, 0.5, 0.5305], ["N", 0.6667, 0.8333, 0.5305], ["N", 0.5, 0.0, 0.5305], ["N", 0.6667, 0.3333, 0.5305], ["N", 0.8333, 0.6667, 0.5305], ["N", 0.8333, 0.1667, 0.5305], ["Ga", 0.0, 0.5, 0.4887], ["Ga", 0.1667, 0.8333, 0.4887], ["Ga", 0.0, 0.0, 0.4887], ["Ga", 0.1667, 0.3333, 0.4887], ["Ga", 0.3333, 0.6667, 0.4887], ["Ga", 0.3333, 0.1667, 0.4887], ["Ga", 0.5, 0.5, 0.4887], ["Ga", 0.6667, 0.8333, 0.4887], ["Ga", 0.5, 0.0, 0.4887], ["Ga", 0.6667, 0.3333, 0.4887], ["Ga", 0.8333, 0.6667, 0.4887], ["Ga", 0.8333, 0.1667, 0.4887], ["N", 0.1667, 0.6667, 0.475], ["N", 0.3333, 1.0, 0.475], ["N", 0.1667, 0.1667, 0.475], ["N", 0.3333, 0.5, 0.475], ["N", 0.5, 0.8333, 0.475], ["N", 0.5, 0.3333, 0.475], ["N", 0.6667, 0.6667, 0.475], ["N", 0.8333, 1.0, 0.475], ["N", 0.6667, 0.1667, 0.475], ["N", 0.8333, 0.5, 0.475], ["N", 0.0, 0.8333, 0.475], ["N", 1.0, 0.3333, 0.475], ["Ga", 0.1667, 0.6667, 0.4332], ["Ga", 0.3333, 1.0, 0.4332], ["Ga", 0.1667, 0.1667, 0.4332], ["Ga", 0.3333, 0.5, 0.4332], ["Ga", 0.5, 0.8333, 0.4332], ["Ga", 0.5, 0.3333, 0.4332], ["Ga", 0.6667, 0.6667, 0.4332], ["Ga", 0.8333, 1.0, 0.4332], ["Ga", 0.6667, 0.1667, 0.4332], ["Ga", 0.8333, 0.5, 0.4332], ["Ga", 0.0, 0.8333, 0.4332], ["Ga", 1.0, 0.3333, 0.4332], ["N", 0.0, 0.5, 0.4195], ["N", 0.1667, 0.8333, 0.4195], ["N", 0.0, 0.0, 0.4195], ["N", 0.1667, 0.3333, 0.4195], ["N", 0.3333, 0.6667, 0.4195], ["N", 0.3333, 0.1667, 0.4195], ["N", 0.5, 0.5, 0.4195], ["N", 0.6667, 0.8333, 0.4195], ["N", 0.5, 0.0, 0.4195], ["N", 0.6667, 0.3333, 0.4195], ["N", 0.8333, 0.6667, 0.4195], ["N", 0.8333, 0.1667, 0.4195], ["Ga", 0.0, 0.5, 0.3776], ["Ga", 0.1667, 0.8333, 0.3776], ["Ga", 0.0, 0.0, 0.3776], ["Ga", 0.1667, 0.3333, 0.3776], ["Ga", 0.3333, 0.6667, 0.3776], ["Ga", 0.3333, 0.1667, 0.3776], ["Ga", 0.5, 0.5, 0.3776], ["Ga", 0.6667, 0.8333, 0.3776], ["Ga", 0.5, 0.0, 0.3776], ["Ga", 0.6667, 0.3333, 0.3776], ["Ga", 0.8333, 0.6667, 0.3776], ["Ga", 0.8333, 0.1667, 0.3776], ["N", 0.1667, 0.6667, 0.364], ["N", 0.3333, 1.0, 0.364], ["N", 0.1667, 0.1667, 0.364], ["N", 0.3333, 0.5, 0.364], ["N", 0.5, 0.8333, 0.364], ["N", 0.5, 0.3333, 0.364], ["N", 0.6667, 0.6667, 0.364], ["N", 0.8333, 1.0, 0.364], ["N", 0.6667, 0.1667, 0.364], ["N", 0.8333, 0.5, 0.364], ["N", 0.0, 0.8333, 0.364], ["N", 1.0, 0.3333, 0.364], ["H", 0.3333, 1.0, 0.3422], ["H", 0.1667, 0.1667, 0.3422], ["H", 0.3333, 0.5, 0.3422], ["H", 0.5, 0.8333, 0.3422], ["H", 0.6667, 0.6667, 0.3422], ["H", 0.6667, 0.1667, 0.3422], ["H", 0.8333, 0.5, 0.3422], ["H", 0.0, 0.8333, 0.3422], ["H", 1.0, 0.3333, 0.3422], ["Ga", 0.0001, 0.496, 0.9992], ["Ga", 0.1626, 0.8263, 0.9995], ["Ga", 0.0004, 0.9977, 0.9989], ["Ga", 0.1651, 0.3284, 0.9994], ["Ga", 0.3271, 0.6622, 0.0001], ["Ga", 0.3327, 0.1658, 0.9996], ["Ga", 0.4976, 0.4987, 0.9987], ["Ga", 0.6666, 0.8325, 0.0011], ["Ga", 0.5012, 0.9954, 0.9999], ["Ga", 0.6609, 0.3255, 0.9974], ["Ga", 0.8292, 0.6619, 0.0074], ["Ga", 0.8317, 0.163, 0.0001], ["N", 0.1617, 0.6632, 0.0144], ["N", 0.3313, 0.9959, 0.0125], ["N", 0.1656, 0.1616, 0.0138], ["N", 0.3308, 0.4967, 0.0133], ["N", 0.4974, 0.8285, 0.014], ["N", 0.4993, 0.3318, 0.0132], ["N", 0.6638, 0.664, 0.0145], ["N", 0.8358, 0.9985, 0.014], ["N", 0.6652, 0.1639, 0.0136], ["N", 0.8295, 0.4935, 0.0126], ["N", 0.9981, 0.8301, 0.0137], ["N", 0.9986, 0.3299, 0.0137], ["Ga", 0.1662, 0.6663, 0.0555], ["Ga", 0.3335, 0.9999, 0.0547], ["Ga", 0.1668, 0.1665, 0.0551], ["Ga", 0.3327, 0.4994, 0.0549], ["Ga", 0.4992, 0.8328, 0.0554], ["Ga", 0.5, 0.3332, 0.0547], ["Ga", 0.6642, 0.6662, 0.0563], ["Ga", 0.8343, 0.0006, 0.0553], ["Ga", 0.6665, 0.1664, 0.0551], ["Ga", 0.8328, 0.4966, 0.0555], ["Ga", 0.0017, 0.8352, 0.056], ["Ga", 0.0002, 0.3326, 0.0551], ["N", 0.0, 0.5, 0.0692], ["N", 0.1667, 0.8333, 0.0692], ["N", 0.0, 0.0, 0.0692], ["N", 0.1667, 0.3333, 0.0692], ["N", 0.3333, 0.6667, 0.0692], ["N", 0.3333, 0.1667, 0.0692], ["N", 0.5, 0.5, 0.0692], ["N", 0.6667, 0.8333, 0.0692], ["N", 0.5, 0.0, 0.0692], ["N", 0.6667, 0.3333, 0.0692], ["N", 0.8333, 0.6667, 0.0692], ["N", 0.8333, 0.1667, 0.0692], ["Ga", 0.0, 0.5, 0.111], ["Ga", 0.1667, 0.8333, 0.111], ["Ga", 0.0, 0.0, 0.111], ["Ga", 0.1667, 0.3333, 0.111], ["Ga", 0.3333, 0.6667, 0.111], ["Ga", 0.3333, 0.1667, 0.111], ["Ga", 0.5, 0.5, 0.111], ["Ga", 0.6667, 0.8333, 0.111], ["Ga", 0.5, 0.0, 0.111], ["Ga", 0.6667, 0.3333, 0.111], ["Ga", 0.8333, 0.6667, 0.111], ["Ga", 0.8333, 0.1667, 0.111], ["N", 0.1667, 0.6667, 0.1247], ["N", 0.3333, 1.0, 0.1247], ["N", 0.1667, 0.1667, 0.1247], ["N", 0.3333, 0.5, 0.1247], ["N", 0.5, 0.8333, 0.1247], ["N", 0.5, 0.3333, 0.1247], ["N", 0.6667, 0.6667, 0.1247], ["N", 0.8333, 1.0, 0.1247], ["N", 0.6667, 0.1667, 0.1247], ["N", 0.8333, 0.5, 0.1247], ["N", 0.0, 0.8333, 0.1247], ["N", 1.0, 0.3333, 0.1247], ["Ga", 0.1667, 0.6667, 0.1665], ["Ga", 0.3333, 1.0, 0.1665], ["Ga", 0.1667, 0.1667, 0.1665], ["Ga", 0.3333, 0.5, 0.1665], ["Ga", 0.5, 0.8333, 0.1665], ["Ga", 0.5, 0.3333, 0.1665], ["Ga", 0.6667, 0.6667, 0.1665], ["Ga", 0.8333, 1.0, 0.1665], ["Ga", 0.6667, 0.1667, 0.1665], ["Ga", 0.8333, 0.5, 0.1665], ["Ga", 0.0, 0.8333, 0.1665], ["Ga", 1.0, 0.3333, 0.1665], ["N", 0.0, 0.5, 0.1802], ["N", 0.1667, 0.8333, 0.1802], ["N", 0.0, 0.0, 0.1802], ["N", 0.1667, 0.3333, 0.1802], ["N", 0.3333, 0.6667, 0.1802], ["N", 0.3333, 0.1667, 0.1802], ["N", 0.5, 0.5, 0.1802], ["N", 0.6667, 0.8333, 0.1802], ["N", 0.5, 0.0, 0.1802], ["N", 0.6667, 0.3333, 0.1802], ["N", 0.8333, 0.6667, 0.1802], ["N", 0.8333, 0.1667, 0.1802], ["Ga", 0.0, 0.5, 0.222], ["Ga", 0.1667, 0.8333, 0.222], ["Ga", 0.0, 0.0, 0.222], ["Ga", 0.1667, 0.3333, 0.222], ["Ga", 0.3333, 0.6667, 0.222], ["Ga", 0.3333, 0.1667, 0.222], ["Ga", 0.5, 0.5, 0.222], ["Ga", 0.6667, 0.8333, 0.222], ["Ga", 0.5, 0.0, 0.222], ["Ga", 0.6667, 0.3333, 0.222], ["Ga", 0.8333, 0.6667, 0.222], ["Ga", 0.8333, 0.1667, 0.222], ["N", 0.1667, 0.6667, 0.2357], ["N", 0.3333, 1.0, 0.2357], ["N", 0.1667, 0.1667, 0.2357], ["N", 0.3333, 0.5, 0.2357], ["N", 0.5, 0.8333, 0.2357], ["N", 0.5, 0.3333, 0.2357], ["N", 0.6667, 0.6667, 0.2357], ["N", 0.8333, 1.0, 0.2357], ["N", 0.6667, 0.1667, 0.2357], ["N", 0.8333, 0.5, 0.2357], ["N", 0.0, 0.8333, 0.2357], ["N", 1.0, 0.3333, 0.2357], ["H", 0.3333, 1.0, 0.2575], ["H", 0.1667, 0.1667, 0.2575], ["H", 0.3333, 0.5, 0.2575], ["H", 0.5, 0.8333, 0.2575], ["H", 0.6667, 0.6667, 0.2575], ["H", 0.6667, 0.1667, 0.2575], ["H", 0.8333, 0.5, 0.2575], ["H", 0.0, 0.8333, 0.2575], ["H", 1.0, 0.3333, 0.2575], ["O", 0.8181, 0.676, 0.637], ["O", 0.82, 0.5013, 0.6895], ["O", 0.1495, 0.8215, 0.9598], ["O", 0.3863, 0.3964, 0.8533], ["O", 0.4833, 0.2718, 0.7448], ["O", 0.3279, 0.1288, 0.856], ["O", 0.1016, 0.2497, 0.8591], ["O", 0.8242, 0.1532, 0.9607], ["O", 0.8682, 0.2799, 0.8571], ["Sc", 0.9092, 0.9822, 0.818], ["Sc", 0.8312, 0.9814, 0.9383], ["O", 0.0067, 0.0067, 0.6396], ["Sc", 0.3498, 0.706, 0.8548], ["O", 0.7837, 0.8181, 0.7936], ["O", 0.8262, 0.9569, 0.856], ["La", 0.839, 0.4592, 0.8857], ["O", 0.3407, 0.0467, 0.692], ["Sc", 0.4811, 0.3116, 0.8743], ["Sc", 0.6744, 0.5168, 0.6616], ["O", 0.9932, 0.5031, 0.6384], ["O", 0.3341, 0.679, 0.6372], ["O", 0.6602, 0.6775, 0.6814], ["La", 0.34, 0.8586, 0.7186], ["Sc", 0.1712, 0.4531, 0.7196], ["Sc", 0.1252, 0.2496, 0.7699], ["O", 0.5146, 0.5089, 0.9604], ["O", 0.1758, 0.1668, 0.6874], ["O", 0.2745, 0.3407, 0.7366], ["O", 0.4394, 0.6473, 0.8865], ["Sc", 0.5101, 0.3621, 0.9373], ["O", 0.8307, 0.281, 0.912], ["Sc", 0.7778, 0.6745, 0.7603], ["O", 0.083, 0.7324, 0.7898], ["Sc", 0.8315, 0.8386, 0.6603], ["Sc", 0.4476, 0.4193, 0.7637], ["O", 0.0721, 0.3913, 0.7581], ["O", 0.0843, 0.0686, 0.749], ["O", 0.6929, 0.9952, 0.9103], ["Sc", 0.5073, 0.1749, 0.6642], ["O", 0.1413, 0.4805, 0.9109], ["O", 0.8493, 0.0092, 0.6864], ["O", 0.7451, 0.8178, 0.7369], ["Sc", 0.8545, 0.3523, 0.6673], ["O", 0.1785, 0.3227, 0.64], ["O", 0.6762, 0.8391, 0.9626], ["Sc", 0.2564, 0.4235, 0.8823], ["O", 0.1769, 0.9896, 0.9121], ["O", 0.6417, 0.304, 0.9584], ["O", 0.0177, 0.3463, 0.6899], ["Sc", 0.5767, 0.6962, 0.7976], ["O", 0.493, 0.5055, 0.6395], ["La", 0.6904, 0.7272, 0.8731], ["O", 0.1371, 0.6255, 0.7319], ["O", 0.3586, 0.5316, 0.6913], ["Sc", 0.0189, 0.3505, 0.8307], ["O", 0.0013, 0.9809, 0.9592], ["Sc", 0.1747, 0.1692, 0.9334], ["Sc", 0.9833, 0.6665, 0.7115], ["Sc", 0.239, 0.2222, 0.8343], ["O", 0.8457, 0.1806, 0.6422], ["O", 0.1594, 0.7532, 0.6865], ["O", 0.9707, 0.7938, 0.7423], ["O", 0.0828, 0.9604, 0.815], ["Sc", 0.2948, 0.1565, 0.7253], ["O", 0.5188, 0.7458, 0.8319], ["Sc", 0.6591, 0.1506, 0.9335], ["O", 0.1962, 0.5216, 0.847], ["O", 0.0001, 0.1815, 0.8051], ["O", 0.308, 0.6687, 0.9617], ["O", 0.8707, 0.6532, 0.8438], ["Sc", 0.4858, 0.6791, 0.6614], ["O", 0.3318, 0.1645, 0.9596], ["Sc", 0.1684, 0.9875, 0.6649], ["O", 0.9206, 0.4504, 0.8076], ["Sc", 0.0712, 0.7777, 0.8301], ["O", 0.9825, 0.8514, 0.6884], ["O", 0.6207, 0.5407, 0.7334], ["O", 0.9955, 0.1526, 0.9152], ["Sc", 0.8702, 0.1343, 0.8813], ["O", 0.4682, 0.6296, 0.7606], ["Sc", 0.0024, 0.8291, 0.9286], ["O", 0.296, 0.3026, 0.7934], ["La", 0.4884, 0.7673, 0.9314], ["O", 0.6513, 0.3683, 0.8488], ["Sc", 0.3378, 0.3489, 0.6667], ["O", 0.5009, 0.9916, 0.9602], ["O", 0.1686, 0.8532, 0.6349], ["Sc", 0.3098, 0.9795, 0.8822], ["O", 0.2809, 0.9854, 0.7481], ["Sc", 0.6572, 0.3895, 0.7225], ["O", 0.6758, 0.3465, 0.6399], ["O", 0.319, 0.8338, 0.9128], ["Sc", 0.5634, 0.6822, 0.7203], ["Sc", 0.0115, 0.5344, 0.7696], ["O", 0.0069, 0.4897, 0.9605], ["O", 0.6639, 0.8511, 0.6395], ["Sc", 0.016, 0.1838, 0.6658], ["Sc", 0.1623, 0.682, 0.6494], ["O", 0.3335, 0.3158, 0.9094], ["O", 0.5242, 0.8328, 0.6933], ["O", 0.5158, 0.3493, 0.6857], ["O", 0.8421, 0.5179, 0.7482], ["Sc", 0.0019, 0.3269, 0.9381], ["O", 0.9958, 0.6634, 0.9116], ["O", 0.6311, 0.4558, 0.9022], ["O", 0.6747, 0.187, 0.6873], ["O", 0.3394, 0.1715, 0.6407], ["O", 0.4759, 0.1292, 0.9091], ["Sc", 0.3336, 0.9883, 0.9417], ["Sc", 0.7571, 0.483, 0.8181], ["Sc", 0.6709, 0.013, 0.6688], ["O", 0.8276, 0.8212, 0.9125], ["O", 0.5254, 0.0242, 0.641], ["O", 0.1459, 0.2971, 0.9611], ["Sc", 0.1155, 0.9166, 0.7718], ["Sc", 0.1482, 0.6453, 0.9332], ["O", 0.2458, 0.8225, 0.852], ["Sc", 0.9301, 0.9428, 0.7207], ["O", 0.6313, 0.5374, 0.7925]]}, "definitions": "The barrier for holes is the channel's valence edge less the insulator's, and that for electrons is the insulator's conduction edge less the channel's. By our own rule, the glass's valence edge passes over one filled level for every 20 anions, which in oxides usually puts it 0.2 to 0.7 eV under the highest, and with nitrogen can put it further. Its conduction edge passes over up to as many empty levels that are spread over fewer than ten atoms.", "run_times": ["r²SCAN and HSE06 on the channel's crystal (4 atoms): 11 s on 16 vCPUs (Intel Xeon).", "melt, quench and vibrations of the glass with PET-MAD, 6 runs (105 atoms): 1,519 to 2,033 s each on 4 vCPUs (AMD EPYC).", "r²SCAN relaxation of the glass in the DFT code, 6 runs (105 atoms): 124 to 227 s each on 16 vCPUs (AMD EPYC).", "levels of the glass in the DFT code, once with HSE06 and twice with dielectric-dependent PBE0, 6 runs (105 atoms): 222 to 394 s each on 16 vCPUs (AMD EPYC).", "melt and quench of the insulator on the channel with PET-MAD, 10 runs (287 atoms): 1,074 to 1,671 s each on 16 vCPUs (AMD EPYC, Intel Xeon).", "r²SCAN relaxation of the stack in the DFT code, 10 runs (377 atoms): 368 to 923 s each on 16 vCPUs (Intel Xeon)."]}